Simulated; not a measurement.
{"formula": "YbO2", "space_group": "C2/m", "property": "band gap", "method": {"name": "HSE06, without phonons or spin–orbit coupling", "program": "dft", "known_error": "We have no test on such magnets, and in our tests on 44 magnetic insulators of 3d metals HSE06 missed the measured gap by 0.7 eV on average."}, "notes": ["Whether the gap is direct is judged in the zone of the magnetic cell, which is twice as large as the crystal's primitive cell and folds its bands.", "Spin–orbit coupling, which is left out, splits a partly filled f shell, and may change this gap markedly.", "The remaining notes are on the crystal's structure and ground state.", "r²SCAN binds trivalent Yb too weakly, by about 0.6 eV for each Yb atom beyond its usual error, and divalent YbCl₂ by 0.4, in our tests against measurement. It also puts Yb's filled 4f levels too high, which narrows the gap of a compound of divalent Yb or closes it.", "r²SCAN can choose the wrong magnetic order, or give one to a crystal that really has none."], "caution": "The crystal's structure or ground state is in some doubt; see the notes after the results.", "values": {"band_gap_eV": 4.46, "gap_type": "indirect", "least_direct_gap_eV": 4.52, "band_gap_with_spin_orbit_eV": null}, "structure": {"cell": {"a": 6.429, "b": 3.75, "c": 6.128, "beta": 97.87}, "sites": [["Yb", "4i", 0.1964, 0, 0.2285], ["O", "4i", 0.1483, 0, 0.8562], ["O", "4i", 0.4135, 0, 0.5678]], "relaxed_in": "r²SCAN", "starting_structure": "a guess, made by putting other elements into another crystal's structure, and relaxing or resizing it with learned potentials"}, "ground_state": {"method": "r²SCAN", "program": "dft", "energy_above_hull_meV_per_atom": 21, "band_gap_eV": 0.87, "band_gap_with_spin_orbit_eV": 0.72, "magnetic_order": "antiferromagnetic"}, "notes_on_the_results": {"notes": ["HSE06 with spin–orbit coupling isn't set up here for magnets. The change that the coupling makes in r²SCAN would leave a gap of 4.32 eV, but what it does to this partly filled shell there needn't hold in HSE06.", "The remaining notes are on the crystal's structure and ground state.", "Learned potentials relaxed some other structures of this formula and put them higher, and DFT didn't calculate them, so one may still be lower."]}, "run_times": {"this_property": ["HSE06 single point with band energies (12 atoms, 60 k-points, bands at 5 k-points, spin-polarised): 5.6 min on 16 vCPUs (Intel Xeon)."]}}